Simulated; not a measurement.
{"formula": "Fe2NiZnN", "space_group": "Cmmm", "property": "magnetic ground state among collinear orders", "method": {"name": "r²SCAN", "program": "dft", "known_error": "On metals of V to Ni other than oxides and halides in our tests, it told rightly whether a magnet has a net moment or is an antiferromagnet in 82 of 96, made strong magnets' net moments 14% too large on average, and gave moments to 13 of 22 that have no magnetic order. Its competing phases and elements may have used any of our builds. Put on one zero, their energies agreed within 0.13 meV per atom in nine of ten, but about one magnetic run in fifty ended in another state."}, "notes": ["The moments are spins alone, and a site's is that within a sphere whose radius is about 0.4 of its atom's shortest bond.", "Plain r²SCAN's moments in the antiferromagnetic metals that we tested were about right where the measured ones are large, but 1 to 2 μB too high where those are about 2 μB or less. Plain r²SCAN also gives moments, small or large, to many metals that have no magnetic order."], "caution": "Some of these results are doubtful; see the notes after them.", "values": {"magnetic_order": "antiferromagnetic", "kind_of_order_is_decided_in_this_method": true, "net_moment_μB_per_formula_unit": 0.0, "site_moments_μB": {"Fe": [2.37, -2.37]}, "list_of_orders": [{"order": "parallel spins", "energy_meV_per_magnetic_atom": 0}, {"order": "the ground state's order (spins opposed in half of the Fe–Fe pairs at 2.66 Å, all of the other Fe–Fe pairs at 3.76 Å, all of the bridged Fe–Fe pairs at 3.76 Å and all of the Fe–Fe pairs at 3.81 Å)", "energy_meV_per_magnetic_atom": 12.9}, {"order": "spins opposed in half of the Fe–Fe pairs at 2.66 Å, all of the other Fe–Fe pairs at 3.76 Å, all of the bridged Fe–Fe pairs at 3.76 Å and none of the Fe–Fe pairs at 3.81 Å", "energy_meV_per_magnetic_atom": 13.0}]}, "structure": {"cell": {"a": 5.179, "b": 5.528, "c": 3.8}, "sites": [["Fe", "4e", 0.25, 0.25, 0], ["Ni", "2c", 0.5, 0, 0.5], ["Zn", "2d", 0, 0, 0.5], ["N", "2b", 0.5, 0, 0]], "relaxed_in": "r²SCAN", "starting_structure": "a calculated one from the Alexandria database"}, "ground_state": {"method": "r²SCAN", "program": "dft", "energy_above_hull_meV_per_atom": 45}, "notes_on_the_results": {"notes": ["By their coarse meshes of k-points, the list's energies can be several meV off.", "The crystal's relaxation began in space group P4/mmm with 5 atoms in the primitive cell, and didn't keep that symmetry.", "Spins are parallel out to 2.59 Å, and opposed in all of the Fe–Fe pairs at 2.76 Å and in all at 3.79 Å. The pairs that N bridges at over 140° are Fe–N–Fe at 3.79 Å (180°), all opposed.", "This is the lowest state found from 17 collinear starts. The list's distances and energies, per Fe, are from rougher runs with fewer k-points, on the structure relaxed from parallel spins. With the two compared states relaxed and with the full k-points, this state lies 19.5 meV per Fe below parallel spins. The list leaves out further states, from +45 up.", "This order ends lower than in the list, after a relaxation that strains the crystal by up to 3.8%."]}}